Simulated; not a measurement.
{"step": "Zn(C2H5)2* → Zn(C2H5)* + C2H5*", "face": "Ru(0001)", "about": "Part of a network of reactions for the thermal atomic layer deposition of Ru on itself. The slab was cut from the crystal at rev-vdW-DF2's lattice (a = 2.711, c = 4.276 Å), and is 6.4 Å thick, with its lowest 50% of atoms held. In rev-vdW-DF2's tests of this slab with Cl, CO and an adatom, a finer k-mesh than the energies' moved an energy of adsorption by up to 0.01 eV (0.5%), a wider cell (where the site was the same) by 0.01 eV (0.6%), and more held layers by 0.07 eV (3.3%), where the percentages are of those energies' mean size.", "method": "Plane-wave PAW DFT in our DFT code. rev-vdW-DF2 made the structures and vibrations, from starts that learned potentials proposed, and r²SCAN+rVV10, optB88-vdW and RPBE are single points on those structures. optB88-vdW is close kin to rev-vdW-DF2, so their agreement shows little, and RPBE has no dispersion, so it binds large fragments too weakly. A star marks what is adsorbed. Each fragment is alone in its cell on a clean face, where a film that grows is crowded and rough. Energies are electronic, with no zero-point energy unless they say so. The slab is Ru64, with its lowest 32 atoms held, in a cell of 1.02 nm² by 25 Å, with a dipole correction. Its k-mesh is 2×2 shifted for structures and 3×3 shifted for energies, which are extrapolated from a Gaussian smearing of 0.2 eV. Each energy had a search for lower electronic states. rev-vdW-DF2's also tested for a magnet, and the other methods have spin only where it found one. Wavenumbers are with the slab held still, so by the reduced mass the stretch of a bond to one of its atoms is too low, by up to about half where that atom is much the lighter. Reactants and products are each at their lowest found, and apart, from runs that aren't among those timed here. For a metal complex that any cycle doses, a whole silane, H2, O2, O3 and N2O, that is only among the forms in which it lands from the gas. Free molecules and solids were relaxed in rev-vdW-DF2 too, in cells and meshes of their own, and each method has one cutoff for them and the slab. Atoms count as bonded within 1.22 times the sum of their covalent radii plus 0.1 Å, and hollows of different stacking aren't told apart.", "search": "The learned potential PET-MAD began 18 scans and 40 guesses with the bonds half made, and refined the lowest, which it also tried at 24 other places. Another learned potential climbed from 32 copies of the lowest tops. DFT tried 2 of the lowest paths, and a lower one may exist. Moves between sites and conformers are taken to be faster than the step. One calculator jumped between all these structures, which is the likely cause of any warning on its trajectory's energy.", "known_errors": ["Against 15 barriers of small molecules on Ru, Rh, Ir and NiAl, derived from measurements (three are those of functionals that match molecular beams, one of them RPBE), the mean absolute error was 0.41 eV (46% of the mean size) in rev-vdW-DF2, 0.50 (55%) in r²SCAN+rVV10, 0.35 (39%) in optB88-vdW and 0.16 (18%) in RPBE. On average rev-vdW-DF2 put the 7 from the gas 0.56 eV (77%) too low, the 5 splittings on the surface 0.29 eV (31%) too low and the 3 recombinations 0.28 eV (22%) too high. In rev-vdW-DF2, 29 differences between them of over 0.2 eV (0.87 on average) were 58% off, and 86% had the right sign. So rev-vdW-DF2 missed our pass mark (0.2 eV and 25%, with differences under 50% off and 85% right in sign). RPBE met it. Trends between faces are barely tested. No measured case had a halogen, a precursor or a large ligand, or was on Mo or a silicide.", "In all 26 whole reactions that were checked against tabulated enthalpies (of metal halides, carbonyls and RuO₄), all four methods put the way from the gaseous precursor to the film too far uphill, by a mean 1.6 to 1.9 eV a molecule (47% to 57% of the mean size). Their spread doesn't show this error, and how it's shared among the steps is unknown.", "A random 162 steps were searched again on PET-MAD alone, about three times as hard and from another seed. In rev-vdW-DF2 its top was over 0.1 eV lower (about 14% of a typical barrier) in 24, and that much higher in 11. Only 10 of the lower ones were converged saddles that lead to the products, and those were at most 0.5 eV lower.", "As a test of the program alone, VASP made r²SCAN+rVV10 single points on the same structures for 1099 steps of smaller fragments without spin. Its barriers differed from our DFT code's by a mean 0.004 eV (0.6% of their mean size), and by at most 0.03."], "outcome": "In DFT a rough band between a minimum of the reactants and one of the products showed no saddle above both, so the top is the highest minimum on it.", "top_above_the_free_molecule_eV": {"rev-vdW-DF2": -1.21, "r²SCAN+rVV10": -1.6, "optB88-vdW": -1.26, "RPBE": 0.18, "range": "1.78 eV, 168% of their mean size (0.39 eV without RPBE)", "signs": "differ, but only by RPBE's"}, "rates": {"about": "By transition-state theory, at kT/h over the highest in free energy of the top and the two sides, with no tunnelling, diffusion or count of equivalent paths. Where two fragments meet, a constant is per site, and is to be multiplied by both coverages. The adsorbate's atoms vibrate harmonically on a rigid slab, with imaginary modes and those under 50 cm⁻¹ raised to that, which understates the entropy of what is loosely bound.", "°C": [200, 300, 400], "backward": {"rev-vdW-DF2_zero_point_change_to_the_top_eV": -0.02, "rev-vdW-DF2_prefactor_over_the_top_at_300_°C_per_s": "1.2e+13", "log10_rate_constant_per_s": {"rev-vdW-DF2": [0.8, 3.0, 4.6], "r²SCAN+rVV10": [1.3, 3.4, 5.0], "optB88-vdW": [2.1, 4.1, 5.5], "RPBE": [-0.5, 2.0, 3.7], "range": [2.6, 2.1, 1.8], "range_without_RPBE": [1.3, 1.1, 0.9]}}}, "in_rev-vdW-DF2": {"apart": {"Zn(C2H5)*": "Zn to 3 Ru", "C2H5*": "C to 3 Ru; H to 1 Ru (×2)"}, "along_the_path": {"before": {"eV_against_the_top_on_the_structures_mesh": 0.0, "parting_Zn1–C9_Å": 2.05, "bonded": "Zn to 2 Ru"}, "top": {"eV_against_the_top_on_the_structures_mesh": 0.0, "parting_Zn1–C9_Å": 2.05, "bonded": "Zn to 2 Ru"}, "after": {"eV_against_the_top_on_the_structures_mesh": -1.05, "parting_Zn1–C9_Å": 4.31, "bonded": "Zn to 3 Ru; C to 2 Ru; H to 1 Ru"}}, "at_the_top": {"bonds_to_the_slab_Å": {"Zn1–Ru(s)": [2.56, 2.57]}, "own_bonds_Å": {"Zn1–C2": 2.05, "C2–C5": 1.51, "Zn1–C9": 2.05, "C9–C12": 1.51}, "bader_charge_e": 0.01, "bader_charges_e": {"Zn1": 0.54, "C2": -0.25, "C5": 0.03, "C9": -0.25, "C12": 0.03}, "work_function_eV": {"clean": 5.3, "with_it": 4.63}, "d_band_centre_of_the_bonded_atoms_when_clean_eV": -1.46, "largest_move_of_a_slab_atom_Å": 0.02, "wavenumbers_cm-1": "28 39 51 74 82 89 91 102 141 217 223 283 286 384 406 548 555 870 881 901 909 998 1011 1061 1081 1199 1204 1301 1303 1365 1373 1385 1388 1410 1412 2660 2666 2893 2895 2906 2906 2933 2941 2972 2975", "structure_Å": "Zn1 0.00 0.00 2.18; C2 0.77 1.52 3.33; H3 -0.15 2.07 3.60; H4 1.05 0.87 4.18; C5 1.91 2.46 3.02; H6 2.82 1.94 2.69; H7 2.18 3.09 3.89; H8 1.63 3.19 2.22; C9 -0.73 -1.58 3.27; H10 -0.90 -0.97 4.18; H11 0.17 -2.19 3.43; C12 -1.95 -2.44 3.02; H13 -1.77 -3.17 2.18; H14 -2.85 -1.85 2.76; H15 -2.21 -3.07 3.89; Ru(s) -0.71 -1.17 0.01; Ru(s) 0.64 1.20 0.01"}}, "notes": ["Zn(C2H5)2* has no energy, as it relaxed to Zn(C2H5)* + C2H5*."], "doubts": ["Some of these results are doubtful; see the notes after them."], "notes_on_the_results": {"doubts": ["On PET-MAD the molecule broke as it landed in 108 of 112 tries, so it probably also has a faster way to split than this one."]}, "run_times": ["a search for a fragment's poses with the learned potential PET-MAD (79 atoms): 1,328 s on 16 vCPUs (AMD EPYC).", "a search for a step's saddles with the learned potential PET-MAD (79 atoms): 1,539 s on 16 vCPUs (Intel Xeon).", "rev-vdW-DF2 search for a saddle and its ends in our DFT code, with the learned potential PET-MAD choosing the steps (79 atoms): 1,445 s on 16 vCPUs (AMD EPYC).", "rev-vdW-DF2 relaxation of a slab in our DFT code (64 atoms): 29 s on 16 vCPUs (AMD EPYC).", "rev-vdW-DF2 single point on a slab in our DFT code, with a search for lower electronic states, 3 runs (64 to 79 atoms): 18 to 319 s each on 16 vCPUs (AMD EPYC).", "r²SCAN+rVV10 single point on a slab in our DFT code, with a search for lower electronic states, 2 runs (64 to 79 atoms): 115 to 152 s each on 16 vCPUs (AMD EPYC).", "optB88-vdW single point on a slab in our DFT code, with a search for lower electronic states, 2 runs (64 to 79 atoms): 35 to 133 s each on 16 vCPUs (AMD EPYC, Intel Xeon).", "RPBE single point on a slab in our DFT code, with a search for lower electronic states, 2 runs (64 to 79 atoms): 31 to 64 s each on 16 vCPUs (AMD EPYC, Intel Xeon).", "searches for saddles and their ends with a learned potential, and not DFT (79 atoms): 19 s on one shared H100.", "rev-vdW-DF2 force constants of an adsorbate by finite differences in our DFT code, 3 runs (79 atoms): 519 to 1,008 s each on 16 vCPUs (AMD EPYC, Intel Xeon)."]}